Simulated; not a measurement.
{"formula": "LaGaF6", "space_group": "Fm-3m", "property": "effective masses", "method": {"name": "r²SCAN without spin–orbit coupling or phonons, as the bare bands' conductivity masses, averaged over each edge's carriers at 300 K", "program": "The DFT code and BoltzTraP2 26.3.1"}, "notes": ["The distance to the next band is the least at one k-point, among the states within 0.1 eV of the edge.", "A density-of-states mass gives the effective density of states at 300 K, and can lie under the conductivity mass where a band isn't parabolic.", "Values are capped at 50 mₑ. A heavier mass is only rough, and the interpolation's noise can make it far too light.", "The remaining notes are on the crystal's structure and ground state.", "The gap of a halide in r²SCAN is typically 25 to 35% too narrow, by our tests."], "caution": "Some of these results are doubtful; see the notes after them.", "structure": {"cell": {"a": 8.439}, "sites": [["La", "4a", 0, 0, 0], ["Ga", "4b", 0.5, 0.5, 0.5], ["F", "24e", 0.2761, 0, 0]], "relaxed_in": "r²SCAN", "starting_structure": "a calculated one from the Alexandria database"}, "values": {"electron_mass_mₑ": "over 50", "electron_density_of_states_mass_mₑ": 31, "effective_density_of_conduction_states_at_300_K_per_cm3": 4.3e+21, "conduction_bottom_at": "Γ", "distance_to_the_next_conduction_band_eV": 0.12, "hole_mass_mₑ": 6.7, "hole_density_of_states_mass_mₑ": 24, "effective_density_of_valence_states_at_300_K_per_cm3": 3e+21, "valence_top_at": "Γ", "distance_to_the_next_valence_band_eV": 0.0}, "ground_state": {"method": "r²SCAN", "program": "dft", "energy_above_hull_meV_per_atom": 82, "magnetic_order": "none"}, "notes_on_the_results": {"notes": ["Electrons, whose edge lies at Γ: 170 mₑ in all directions. Their density-of-states mass, with all bands and valleys, is 30.7 mₑ. At the edge's own wavevector, the next band lies 0.17 eV higher. Among the states within 0.1 eV of the edge, that vertical distance falls to about 0.12 eV.", "Three bands meet at the valence top."], "on_the_method": {"known_error": "We have no test on bands as narrow as its electrons' and holes', whose masses depend strongly on the functional, and whose real carriers often hop as small polarons."}}, "run_times": {"this_property": ["r²SCAN single point with band energies, 5 runs (8 atoms, 4×4×4 k-mesh): from 5 s (bands at 1 k-point) to 15 s (bands at 111 k-points) on 4 vCPUs (AMD EPYC), summing to 43 s.", "r²SCAN single point with band energies, 2 runs (8 atoms, 4×4×4 k-mesh, bands at 320 k-points): 9 s each on 16 vCPUs (AMD EPYC).", "BoltzTraP2, band interpolation and Boltzmann transport (8 atoms, 14 bands, 169 irreducible k-points): 13 s on 4 vCPUs (AMD EPYC).", "Together these used 8.5 vCPU-minutes."]}}